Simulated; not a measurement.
{"fragment": "Si2", "formula": "Si2", "face": "Ru(0001)", "about": "Part of a survey of atoms and small clusters of C, B, Si and P, some with N or O, which a precursor or co-reactant might leave in the thermal atomic layer deposition of Ru on itself. The slab was cut from the crystal at rev-vdW-DF2's lattice (a = 2.711, c = 4.276 Å), and is 6.4 Å thick, with its lowest 50% of atoms held. In rev-vdW-DF2's tests of this slab with Cl, CO and an adatom, a finer k-mesh than the energies' moved an energy of adsorption by up to 0.01 eV (0.5%), a wider cell (where the site was the same) by 0.01 eV (0.6%), and more held layers by 0.07 eV (3.3%), where the percentages are of those energies' mean size.", "method": "Plane-wave PAW DFT. rev-vdW-DF2 made the structures and vibrations, from starts that learned potentials proposed, and r²SCAN+rVV10, optB88-vdW and RPBE are single points on those structures. optB88-vdW is close kin to rev-vdW-DF2, so their agreement shows little, and RPBE has no dispersion, so it binds large fragments too weakly. A star marks what is adsorbed. Each fragment is alone in its cell on a clean face, where a film that grows is crowded and rough. Energies are electronic, with no zero-point energy unless they say so. The slab is Ru64, with its lowest 32 atoms held, in a cell of 1.02 nm² by 22.5 Å, with a dipole correction. Its k-mesh is 2×2 shifted for structures and 3×3 shifted for energies, which are extrapolated from a Gaussian smearing of 0.2 eV. Each energy had a search for lower electronic states. rev-vdW-DF2's also tested for a magnet, and the other methods have spin only where it found one. Free molecules and solids were relaxed in rev-vdW-DF2 too, in cells and meshes of their own, and each method has one cutoff for them and the slab. Atoms count as bonded within 1.22 times the sum of their covalent radii plus 0.1 Å, and hollows of different stacking aren't told apart. Wavenumbers are with the slab held still, so by the reduced mass the stretch of a bond to one of its atoms is too low, by up to about half where that atom is much the lighter.", "search": "The learned potential PET-MAD relaxed 40 starts, which were made by docking it at random sites. It then tried 16 changes to the lowest. Another learned potential relaxed 48 more starts. DFT relaxed 2 of the proposed structures.", "known_errors": ["Against 9 binding energies of H, O and small molecules on Ru, Rh and Ir, derived from measurements, the mean absolute error was 0.33 eV (29% of the mean size) in rev-vdW-DF2, 0.49 (43%) in r²SCAN+rVV10, 0.33 (29%) in optB88-vdW and 0.29 (25%) in RPBE. In rev-vdW-DF2, all of them were too strong. RPBE's error is mostly that of NH₃ and two alkanes, which it binds too weakly or not at all. In rev-vdW-DF2, 7 differences between them of over 0.2 eV (0.61 on average) were 25% off, and 100% had the right sign. So rev-vdW-DF2 missed our pass mark (0.2 eV and 25%, with differences under 50% off and 85% right in sign). Trends between faces are barely tested. No measured case had a halogen, a precursor or a large ligand, or was on Mo or a compound.", "No measured case had B, Si, P, a bare cluster or a C–C scission, and the error in an energy of formation grows with each atom.", "A random 75 early fragments were searched again, about three times as hard and from another seed. In rev-vdW-DF2 that found a state over 0.1 eV lower (3% of a mean formation energy) in 6 of them, by at most 0.8 eV. The larger ones among them had had about 50 to 65 starts on PET-MAD, where later ones have 112."], "first_starts_that_became_something_else_on_PET-MAD": {"2 Si*": 4}, "formation_energy_eV": {"reaction": "2 SiH4(g) → Si2* + 4 H2(g)", "rev-vdW-DF2": -2.35, "r²SCAN+rVV10": -2.38, "optB88-vdW": -2.09, "RPBE": -1.62, "range": "0.76 eV, 36% of their mean size (0.29 eV without RPBE)", "signs": "agree"}, "formation_energy_per_atom_eV": {"rev-vdW-DF2": -1.17, "r²SCAN+rVV10": -1.19, "optB88-vdW": -1.04, "RPBE": -0.81}, "in_rev-vdW-DF2": {"bonded": "Si to 3 Ru (×2)", "bonds_to_the_slab_Å": {"Si1–Ru(s)": [2.39, 2.41, 2.41], "Si2–Ru(s)": [2.39, 2.41, 2.41]}, "own_bonds_Å": {"Si1–Si2": 2.67}, "bader_charge_e": 0.76, "bader_charges_e": {"Si1": 0.38, "Si2": 0.38}, "work_function_eV": {"clean": 5.3, "with_it": 5.2}, "d_band_centre_of_the_bonded_atoms_when_clean_eV": -1.46, "largest_move_of_a_slab_atom_Å": 0.11, "wavenumbers_cm-1": "155 178 179 191 295 305", "structure_Å": "Si1 0.00 0.00 1.81; Si2 -1.34 -2.31 1.81; Ru(s) -1.43 -0.72 0.00; Ru(s) -0.03 1.67 0.07; Ru(s) 1.42 -0.79 0.05; Ru(s) -2.80 -3.12 0.07; Ru(s) 0.06 -3.15 0.05"}, "doubts": ["Some of these results are doubtful; see the notes after them."], "notes_on_the_results": {"doubts": ["It has Si and Si 2.67 Å apart, well beyond a single bond, so they're neighbours with at most a weak bond, and parting them may be no more than a hop."]}, "run_times": ["a search for a fragment's poses with the learned potential PET-MAD (66 atoms): 194 s on 16 vCPUs (Intel Xeon).", "relaxations with a learned potential, and not DFT (66 atoms): 5 s on one shared H100.", "rev-vdW-DF2 relaxation of a slab, 3 runs (64 to 66 atoms): 29 to 139 s each on 16 vCPUs (AMD EPYC, Intel Xeon).", "rev-vdW-DF2 single point on a slab, with a search for lower electronic states, 3 runs (64 to 66 atoms): 16 to 409 s each on 16 vCPUs (AMD EPYC, Intel Xeon).", "r²SCAN+rVV10 single point on a slab, with a search for lower electronic states, 2 runs (64 to 66 atoms): 130 to 161 s each on 16 vCPUs (AMD EPYC).", "optB88-vdW single point on a slab, with a search for lower electronic states, 2 runs (64 to 66 atoms): 32 to 66 s each on 16 vCPUs (AMD EPYC, Intel Xeon).", "RPBE single point on a slab, with a search for lower electronic states, 2 runs (64 to 66 atoms): 24 to 31 s each on 16 vCPUs (AMD EPYC).", "rev-vdW-DF2 force constants of an adsorbate by finite differences in the DFT code (66 atoms): 145 s on 16 vCPUs (AMD EPYC)."]}